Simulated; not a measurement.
{"formula": "La3Te4", "space_group": "I-43d", "property": "electric field gradients and quadrupole couplings", "method": {"name": "r²SCAN+rVV10", "program": "dft", "known_error": "In our tests on 74 crystals, 83 quadrupole couplings of various elements lay typically 10% from the measured ones, and within 25% four times in five, though small ones can be far off."}, "notes": ["The gradients are for atoms at rest. Vzz is the tensor's principal value of largest size. A coupling is the size of eQVzz/h, for the isotope's tabulated quadrupole moment Q (Stone, IAEA, INDC(NDS)-0833, 2021).", "Spin–orbit coupling is left out, which can move the gradients at and beside Te. In our tests it moved some heavy elements' by next to nothing, and Bi's in Bi₂Se₃ by over half."], "caution": "Some of these results are doubtful; see the notes after them.", "values": {"sites": {"La": {"Vzz_1e21_V_per_m2": 3.89, "asymmetry": 0.0, "Vzz_axis": "along ⟨100⟩", "isotope": "139La", "quadrupole_coupling_size_MHz": 19.4, "highest_NQR_line_MHz": 4.15}, "Te": {"Vzz_1e21_V_per_m2": 3.09, "asymmetry": 0.0}}}, "structure": {"cell": {"a": 9.657}, "sites": [["La", "12a", 0.375, 0, 0.25], ["Te", "16c", 0.0755, 0.0755, 0.0755]], "relaxed_in": "r²SCAN+rVV10", "starting_structure": "a measured one from the Crystallography Open Database"}, "ground_state": {"method": "r²SCAN+rVV10", "program": "dft", "energy_above_hull_meV_per_atom": 1, "magnetic_order": "none"}, "notes_on_the_results": {"notes": ["Among the atoms of La, Vzz lies along 3 different directions.", "At Te, a coarser mesh of k-points may change the gradient by up to a quarter, or by 0.04 × 10²¹ V/m² where it is small."]}, "run_times": {"this_property": ["r²SCAN+rVV10 single point with electric field gradients (14 atoms, 8×8×8 k-mesh): 19 s on 16 vCPUs (AMD EPYC).", "r²SCAN+rVV10 single point with electric field gradients (14 atoms, 6×6×6 k-mesh): 33 s on 4 vCPUs (AMD EPYC).", "Together these used 7.3 vCPU-minutes."]}}